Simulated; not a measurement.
{"formula": "NbV6W", "space_group": "Amm2", "property": "plasma frequency and Fermi velocity", "method": {"name": "r²SCAN", "program": "The DFT code and BoltzTraP2 26.3.1", "known_error": "In our tests on 28 metals, its plasma frequencies missed the measured ones by 13% in the median and were mostly too high, most of all in the magnets Fe and FeSn, at 1.7 and 2.6 times the measured."}, "notes": ["BoltzTraP2 interpolated the bands from 2728 irreducible k-points. The sums over the Fermi surface are at 300 K, without spin–orbit coupling. The plasma frequency is Drude's, unscreened. All electrons are taken to have one mean free path λ, which isn't calculated. Correlations that make electrons heavier are left out.", "These are the figures of the magnetic order that is given, and can change much with that order.", "The remaining notes are on the crystal's structure and ground state.", "r²SCAN can give a metal moments that are too large, or that the real one lacks, and can choose the wrong order."], "structure": {"cell": {"a": 4.329, "b": 6.129, "c": 8.616}, "sites": [["Nb", "2a", 0, 0, 0], ["V", "2a", 0, 0, 0.4912], ["V", "2b", 0.5, 0, 0.2523], ["V", "4d", 0, 0.2513, 0.2475], ["V", "4e", 0.5, 0.2462, 0.4947], ["W", "2b", 0.5, 0, 0.7424]], "relaxed_in": "r²SCAN", "starting_structure": "a calculated one from the Alexandria database"}, "values": {"plasma_frequency_eV": 4.55, "rms_fermi_velocity_1e5_m_per_s": 2.97, "resistivity_times_mean_free_path_1e-16_ohm_m2": 7.72, "lowest_plasma_frequency_eV": 3.22, "highest_plasma_frequency_eV": 6.01, "resistivity_times_mean_free_path_along_best_axis_1e-16_ohm_m2": 4.62, "resistivity_times_mean_free_path_along_worst_axis_1e-16_ohm_m2": 14.3}, "ground_state": {"method": "r²SCAN", "program": "dft", "energy_above_hull_meV_per_atom": 66, "magnetic_order": "antiferromagnetic"}, "notes_on_the_results": {"notes": ["The plasma frequency is 6.01 eV along b, 3.94 along a and 3.22 along c, with a root mean square of 4.55. On their own k-mesh, these sums have 1.28 states per eV and atom at the Fermi level.", "The resistivity times λ is 4.62 × 10⁻¹⁶ Ω m² along b, 9.78 along a and 14.3 along c, with a harmonic mean of 7.72."]}, "run_times": {"this_property": ["r²SCAN single point with band energies, 17 runs (16 atoms, 384 k-points, spin-polarised): from 37 s (bands at 69 k-points) to 3.0 min (bands at 320 k-points) on 16 vCPUs, summing to 24 min.", "BoltzTraP2, band interpolation and Boltzmann transport, 5 runs (16 atoms): from 7 s (38 bands, 69 irreducible k-points) to 52 s (38 bands, 2,728 irreducible k-points) on 4 vCPUs (Intel Xeon), summing to 90 s.", "Together these used 6.6 vCPU-hours."]}}